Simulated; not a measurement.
{"fragment": "cyclo[CH2CH2CH2CH2CH]", "formula": "C5H9", "face": "θ-CuAl₂(101)", "about": "Part of a network of reactions for the thermal atomic layer deposition of CuAl2 on itself. The slab was cut from the crystal at rev-vdW-DF2's lattice (a = 6.044, c = 4.870 Å), and is 6.3 Å thick, with its lowest 42% of atoms held and Al and Cu outermost. In rev-vdW-DF2 its surface energy is 20% above that of the lowest face that was tried, (001), at chemical potentials midway between those of the film's equilibria with its two neighbouring solids. In rev-vdW-DF2's tests of this slab with Cl, CO and an adatom, a finer k-mesh than the energies' moved an energy of adsorption by up to 0.03 eV (2.5%), a wider cell (where the site was the same) by 0.01 eV (1.1%), and more held layers by 0.11 eV (10.4%), where the percentages are of those energies' mean size. By rev-vdW-DF2's static energies this ending would take up more Al even at the film's Al-poor limit, so a lone fragment here binds to a face that would probably be partly covered. The film is taken to be this form of the crystal, though it may grow in another, or be amorphous.", "method": "Plane-wave PAW DFT. rev-vdW-DF2 made the structures and vibrations, from starts that learned potentials proposed, and r²SCAN+rVV10, optB88-vdW and RPBE are single points on those structures. optB88-vdW is close kin to rev-vdW-DF2, so their agreement shows little, and RPBE has no dispersion, so it binds large fragments too weakly. A star marks what is adsorbed. Each fragment is alone in its cell on a clean face, where a film that grows is crowded and rough. Energies are electronic, with no zero-point energy unless they say so. The slab is Al48Cu24, with its lowest 30 atoms held, in a cell of 1.41 nm² by 25 Å, with a dipole correction. Its k-mesh is 2×2 shifted for structures and 3×3 shifted for energies, which are extrapolated from a Gaussian smearing of 0.2 eV. Each energy had a search for lower electronic states. rev-vdW-DF2's also tested for a magnet, and the other methods have spin only where it found one. Free molecules and solids were relaxed in rev-vdW-DF2 too, in cells and meshes of their own, and each method has one cutoff for them and the slab. Atoms count as bonded within 1.22 times the sum of their covalent radii plus 0.1 Å, and hollows of different stacking aren't told apart. Wavenumbers are with the slab held still, so by the reduced mass the stretch of a bond to one of its atoms is too low, by up to about half where that atom is much the lighter.", "search": "The learned potential PET-MAD relaxed 112 starts, which were made by docking it at random sites. It then tried 96 changes to the lowest. Another learned potential relaxed 144 more starts. DFT relaxed 5 of the proposed structures.", "known_errors": ["Against 9 binding energies of H, O and small molecules on Ru, Rh and Ir, derived from measurements, the mean absolute error was 0.33 eV (29% of the mean size) in rev-vdW-DF2, 0.49 (43%) in r²SCAN+rVV10, 0.33 (29%) in optB88-vdW and 0.29 (25%) in RPBE. In rev-vdW-DF2, all of them were too strong. RPBE's error is mostly that of NH₃ and two alkanes, which it binds too weakly or not at all. In rev-vdW-DF2, 7 differences between them of over 0.2 eV (0.61 on average) were 25% off, and 100% had the right sign. So rev-vdW-DF2 missed our pass mark (0.2 eV and 25%, with differences under 50% off and 85% right in sign). Trends between faces are barely tested. No measured case had a halogen, a precursor or a large ligand, or was on Mo or a compound.", "A random 75 early fragments were searched again, about three times as hard and from another seed. In rev-vdW-DF2 that found a state over 0.1 eV lower (3% of a mean formation energy) in 6 of them, by at most 0.8 eV. The larger ones among them had had about 50 to 65 starts on PET-MAD, where later ones have 112."], "first_starts_that_became_something_else_on_PET-MAD": {"cyclo[CH2CH2CH2CHCH]* + H*": 2}, "formation_energy_eV": {"reaction": "5 CH4(g) → cyclo[CH2CH2CH2CH2CH]* + 5.5 H2(g)", "rev-vdW-DF2": 3.53, "r²SCAN+rVV10": 3.91, "optB88-vdW": 3.47, "RPBE": 4.96, "range": "1.49 eV, 38% of their mean size (0.44 eV without RPBE)", "signs": "agree"}, "in_rev-vdW-DF2": {"bonded": "C to 1 Al", "bonds_to_the_slab_Å": {"C1–Al(s)": [2.03]}, "own_bonds_Å": {"C1–C3": 1.54, "C3–C6": 1.55, "C6–C9": 1.55, "C1–C12": 1.54, "C9–C12": 1.54}, "bader_charge_e": -0.68, "bader_charges_e": {"C1": -0.62, "C3": 0.03, "C6": 0.03, "C9": 0.03, "C12": 0.04}, "work_function_eV": {"clean": 4.6, "with_it": 4.39}, "largest_move_of_a_slab_atom_Å": 0.12, "structure_Å": "C1 0.00 0.00 1.84; H2 0.56 -0.96 1.81; C3 0.84 1.10 2.53; H4 1.41 0.64 3.36; H5 1.59 1.57 1.87; C6 -0.19 2.11 3.07; H7 -0.29 2.97 2.39; H8 0.12 2.51 4.04; C9 -1.54 1.34 3.16; H10 -2.26 1.77 2.45; H11 -1.99 1.41 4.16; C12 -1.22 -0.11 2.77; H13 -2.09 -0.63 2.32; H14 -0.94 -0.70 3.67; Al(s) -0.55 0.54 -0.03"}, "run_times": ["a search for a fragment's poses with the learned potential PET-MAD (86 atoms): 537 s on 16 vCPUs (AMD EPYC).", "relaxations with a learned potential, and not DFT (86 atoms): 36 s on one shared H100.", "rev-vdW-DF2 relaxation of a slab, 6 runs (72 to 86 atoms): 53 to 389 s each on 16 vCPUs (AMD EPYC, Intel Xeon).", "rev-vdW-DF2 single point on a slab, with a search for lower electronic states, 3 runs (72 to 86 atoms): 18 to 503 s each on 16 vCPUs (AMD EPYC, Intel Xeon).", "r²SCAN+rVV10 single point on a slab, with a search for lower electronic states, 2 runs (72 to 86 atoms): 161 to 322 s each on 16 vCPUs (AMD EPYC, Intel Xeon).", "optB88-vdW single point on a slab, with a search for lower electronic states, 2 runs (72 to 86 atoms): 32 to 66 s each on 16 vCPUs (Intel Xeon).", "RPBE single point on a slab, with a search for lower electronic states, 2 runs (72 to 86 atoms): 27 to 85 s each on 16 vCPUs (AMD EPYC, Intel Xeon).", "rev-vdW-DF2 force constants of an adsorbate by finite differences in the DFT code, 3 runs (86 atoms): 397 to 1,036 s each on 16 vCPUs (AMD EPYC, Intel Xeon)."]}